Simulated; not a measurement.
{"formula": "Li3DySe3", "space_group": "R-3", "property": "band gap", "method": {"name": "HSE06, without phonons or spin–orbit coupling", "program": "our DFT code", "known_error": "In our tests on six semiconductors with 4f electrons in the core, HSE06's gap was narrower than the measured one, mostly an edge of absorption, by 0.35 eV on average and by up to 0.6."}, "notes": ["HSE06's band edges were sought on its k-mesh, at points where the ground state's bands lie at or near their edges, and where its own levels pointed to a narrower gap. So a place that symmetry doesn't fix is usually taken from those bands, and is only rough.", "Real 4f levels can lie within the gap, and absorb light below it.", "Coordinates of k are in the reciprocal axes of the conventional cell.", "The remaining notes are on the crystal's structure and ground state.", "Dy is calculated as trivalent, with its 4f electrons held in the core, so their moment and levels are left out. Its PAW file is pslibrary's, regenerated with an added f projector that was set by agreement with VASP."], "values": {"band_gap_eV": 3.4, "gap_type": "indirect", "valence_top_at": "Γ", "conduction_bottom_at": "zone-boundary point k = (0.5, 0, 0.5)", "least_direct_gap_eV": 3.81, "least_direct_gap_at": "near k = (0.35, 0.04, 0.1)"}, "structure": {"cell": {"a": 7.286, "c": 20.124}, "sites": [["Li", "18f", 0.009, 0.3069, 0.1211], ["Dy", "6c", 0, 0, 0.3339], ["Se", "18f", 0.0041, 0.3634, 0.9174]], "relaxed_in": "r²SCAN", "starting_structure": "a calculated one from the Alexandria database"}, "ground_state": {"method": "r²SCAN", "program": "our DFT code", "energy_above_hull_meV_per_atom": 24, "band_gap_eV": 2.96, "magnetic_order_without_4f_moments": "none"}, "run_times": {"this_property": ["Our DFT code, HSE06 single point with band energies (14 atoms, 50 k-points, bands at 3 k-points): 2.1 min on 16 vCPUs (AMD EPYC)."]}}